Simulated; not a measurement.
{"formula": "TlNpO2(CO3)", "space_group": "P6_3/mmc", "property": "band gap", "method": {"name": "HSE06, without phonons or spin–orbit coupling", "program": "dft", "known_error": "We have no test on such magnets, and in our tests on four magnetic dioxides of actinides HSE06 missed the measured gap by 0.3 eV on average."}, "notes": ["Whether the gap is direct is judged in the zone of the magnetic cell, which is twice as large as the crystal's primitive cell and folds its bands.", "Spin–orbit coupling, which is left out, splits a partly filled f shell, and may change this gap markedly.", "The remaining notes are on the crystal's structure and ground state.", "A partly filled 5f shell has several states in r²SCAN, and a calculation can end in one that is up to 0.1 eV per atom above the lowest, with another gap and another ranking of the magnetic orders.", "The ground state's moments on neptunium are the spins alone, without the orbital moments that spin–orbit coupling brings. The real moments on neptunium, and their order, may be quite different, or they may vanish.", "r²SCAN puts the filled 5f levels of neptunium too high and the empty ones too low, so the real gap may be much wider than r²SCAN's, as it was by 1.5 to 2 eV in our tests of three dioxides.", "r²SCAN can choose the wrong magnetic order, or give one to a crystal that really has none."], "caution": "The crystal's structure or ground state is in some doubt; see the notes after the results.", "structure": {"cell": {"a": 5.121, "c": 10.743}, "sites": [["Tl", "2a", 0, 0, 0], ["Np", "2c", "1/3", "2/3", 0.25], ["C", "2d", "1/3", "2/3", 0.75], ["O", "4f", "1/3", "2/3", 0.0805], ["O", "6h", 0.8114, 0.6228, 0.25]], "relaxed_in": "r²SCAN", "starting_structure": "a guess, made by putting other elements into another crystal's structure, and relaxing or resizing it with learned potentials"}, "values": {"band_gap_eV": 4.04, "gap_type": "indirect", "least_direct_gap_eV": 4.1, "band_gap_with_spin_orbit_eV": null}, "ground_state": {"method": "r²SCAN", "program": "dft", "energy_above_hull_meV_per_atom": 0, "band_gap_eV": 1.73, "band_gap_with_spin_orbit_eV": 1.64, "magnetic_order": "antiferromagnetic", "kind_of_order_is_decided_in_this_method": false}, "notes_on_the_results": {"notes": ["HSE06 with spin–orbit coupling isn't set up here for magnets. The change that the coupling makes in r²SCAN would leave a gap of 3.95 eV, but what it does to this partly filled shell there needn't hold in HSE06.", "The remaining notes are on the crystal's structure and ground state.", "The magnetic order is undecided, since the lowest states are too close to rank with confidence.", "The gap depends on the order: in r²SCAN and on the same k-points, another state, with a net moment of 2.0 μB per formula unit, has a gap that is 0.12 eV narrower.", "In its magnetic order, a distortion strains the crystal by up to 0.4% and shifts atoms by up to 0.03 Å, which is averaged out in the structure that is given."]}, "run_times": {"this_property": ["HSE06 single point with band energies, 2 runs (32 atoms, 15 k-points, bands at 6 k-points, spin-polarised): 6.5 to 17 min each on 16 vCPUs.", "PBEsol+U single point, 2 runs (32 atoms, 9 k-points, spin-polarised): 31 s to 4.5 min each on 4 vCPUs (Intel Xeon).", "PBEsol+U search for the lowest filling of the orbitals (32 atoms, 9 k-points, spin-polarised, light settings): 3.8 min on 4 vCPUs (Intel Xeon).", "Together these used 6.9 vCPU-hours."]}}